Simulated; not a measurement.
{"formula": "Li8AuCd3", "space_group": "Cm", "property": "orbital make-up of the electronic states", "method": {"name": "r²SCAN, with Löwdin's projections of the states", "program": "our DFT code", "known_error": "In our tests on 61 crystals, our DFT code and VASP agreed within 0.05 eV on a centre and 1 point on a share nine times in ten, but another choice of orbitals often changes a share by 10 to 60% of itself, and typically moves a centre by 0.1 eV, or by 0.3 for an early metal's d and 0.7 for a metal's p."}, "notes": ["Our DFT code projects the states on free atoms' orbitals, made orthogonal by Löwdin's method, and our own script averages over energy, so counts and shares are approximate.", "A shell's centre is the mean energy of the middle 80% of its filled states, over all its element's atoms, and its marks are the means around their 10% and 90% points. Its count includes its share of the bonds, so a formally empty shell has one too.", "In our tests against measurement (in arXiv:1505.05245 and arXiv:2007.11150), r²SCAN put the d states of Zn and Cd 1.6 to 3.2 eV too high.", "Energies are from the Fermi level, and states are counted down to −12 eV, or −17 for Cd 4d. A shell may have gaps between its marks, so its centre is a mean and needn't be a level. Weight in a distant band can pull a mark far out, and the centre too.", "Densities of states are of both spins, and are converged to about 5%, except beside narrow peaks and in dips. Those at the Fermi level are averaged over about 0.1 eV, so beside a steep edge they take in its tail.", "These states are calculated without spin–orbit coupling, which would split Au 5d."], "caution": "Some of these results are doubtful; see the notes after them.", "structure": {"cell": {"a": 8.277, "b": 8.486, "c": 6.306, "beta": 109.16}, "sites": [["Li", "2a", 0, 0, 0], ["Li", "2a", 0.1604, 0, 0.6408], ["Li", "2a", 0.4795, 0, 0.0043], ["Li", "2a", 0.6444, 0, 0.6605], ["Li", "4b", 0.0708, 0.2524, 0.3308], ["Li", "4b", 0.2419, 0.2415, 0.0119], ["Au", "2a", 0.3206, 0, 0.3211], ["Cd", "2a", 0.8189, 0, 0.3225], ["Cd", "4b", 0.4061, 0.2493, 0.6683]], "relaxed_in": "r²SCAN", "starting_structure": "a calculated one from the Alexandria database"}, "values": {"filled_shells": {"Au 5d": {"electrons_per_atom": 9.9, "centre_eV": -4.41, "lower_mark_eV": -4.7, "upper_mark_eV": -4.0}, "Cd 4d": {"electrons_per_atom": 10.0, "centre_eV": -9.02, "lower_mark_eV": -9.3, "upper_mark_eV": -8.8}}, "states_at_the_fermi_level_per_eV_per_atom": 0.35, "mean_states_per_eV_per_atom_in_ranges_from_the_fermi_level": {"−1.5 to 0 eV": 0.32, "−0.3 to 0 eV": 0.35, "0 to 0.3 eV": 0.31, "0 to 1.5 eV": 0.29}, "shares_at_the_fermi_level_percent": {"Au 5d": 1, "the rest": 99}, "states_at_the_fermi_level_per_eV_per_atom_of_its_element": {"Au 5d": 0.045, "Cd 4d": 0.005}}, "ground_state": {"method": "r²SCAN", "program": "our DFT code", "energy_above_hull_meV_per_atom": 15, "magnetic_order": "none"}, "notes_on_the_results": {"notes": ["Within 1.5 eV of the Fermi level the density of states, per eV and atom and averaged over about 0.1 eV, is highest (0.38) at −0.60 eV. Within 1.5 eV of the Fermi level it is lowest (0.21) at the lower end of that range.", "The rest of the states lies in shells that aren't named, such as most elements' outer s, or in no orbital, as between the atoms. At the Fermi level it is so large that the named shells are a poor description. Most metals' empty p shells aren't projected on, so their neighbours' counts and shares take in part of that weight."]}, "run_times": {"this_property": ["Our DFT code, r²SCAN single point with density of states (12 atoms, 6×6×6 k-mesh, 1,584-point k-mesh for the density of states): 59 s on 16 vCPUs (Intel Xeon)."]}}